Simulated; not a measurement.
{"formula": "BaSrRh2Ge2", "space_group": "P4mm", "property": "electric field gradients and quadrupole couplings", "method": {"name": "r²SCAN+rVV10", "program": "dft", "known_error": "In our tests on 74 crystals, 83 quadrupole couplings of various elements lay typically 10% from the measured ones, and within 25% four times in five, though small ones can be far off."}, "notes": ["The gradients are for atoms at rest. Vzz is the tensor's principal value of largest size. A coupling is the size of eQVzz/h, for the isotope's tabulated quadrupole moment Q (Stone, IAEA, INDC(NDS)-0833, 2021). A site's number counts its element's sites in the structure's order."], "caution": "Some of these results are doubtful; see the notes after them.", "values": {"sites": {"Ba": {"Vzz_1e21_V_per_m2": -10.1, "asymmetry": 0.0, "Vzz_axis": "along c", "isotope": "137Ba", "quadrupole_coupling_size_MHz": 57.5, "highest_NQR_line_MHz": 28.7}, "Sr": {"Vzz_1e21_V_per_m2": -4.21, "asymmetry": 0.0, "isotope": "87Sr", "quadrupole_coupling_size_MHz": 31.0, "highest_NQR_line_MHz": 5.17}, "Rh": {"Vzz_1e21_V_per_m2": 1.26, "asymmetry": 0.23}, "Ge1": {"Vzz_1e21_V_per_m2": 0.46, "asymmetry": 0.0, "isotope": "73Ge", "quadrupole_coupling_size_MHz": 2.2, "highest_NQR_line_MHz": 0.367}, "Ge2": {"Vzz_1e21_V_per_m2": null}}}, "structure": {"cell": {"a": 4.155, "c": 9.228}, "sites": [["Ba", "1a", 0, 0, 0], ["Sr", "1b", 0.5, 0.5, 0.3994], ["Rh", "2c", 0.5, 0, 0.684], ["Ge", "1a", 0, 0, 0.5432], ["Ge", "1b", 0.5, 0.5, 0.8244]], "relaxed_in": "r²SCAN+rVV10", "starting_structure": "a calculated one from the Open Quantum Materials Database"}, "ground_state": {"method": "r²SCAN+rVV10", "program": "dft", "energy_above_hull_meV_per_atom": 2, "magnetic_order": "none"}, "notes_on_the_results": {"notes": ["In 10²¹ V/m², Vzz comes out as −0.08 (asymmetry 0.00) at Ge2. That isn't given as a value, since it changes much with the k-points.", "At Sr, Rh and Ge1, a coarser mesh of k-points may change the gradient by up to a quarter, or by 0.04 × 10²¹ V/m² where it is small."]}, "run_times": {"this_property": ["r²SCAN+rVV10 single point with electric field gradients (6 atoms, 2,352 k-points): 22 s on 16 vCPUs (AMD EPYC).", "r²SCAN+rVV10 single point with electric field gradients (6 atoms, 1,152 k-points): 35 s on 4 vCPUs (AMD EPYC).", "Together these used 8.2 vCPU-minutes."]}}